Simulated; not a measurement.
{"formula": "Li(H2SeO3)(HSeO3)", "space_group": "Pc", "property": "relaxed structure and ground state", "method": {"name": "r²SCAN0", "program": "dft", "in_general": "The crystal is relaxed with density functional theory in a plane-wave PAW code, using r²SCAN0, a hybrid of r²SCAN with a quarter of exact exchange, with spin. DFT starts from a learned potential's guess (PET-MAD or PET-OMat) where that lies near the starting structure, and from the starting structure too where the guess goes far. A few collinear magnetic orders are tried wherever a moment survives, and the relaxation keeps the starting symmetry unless such an order lowers it. All this is at 0 K, for perfectly ordered crystals, without zero-point energy, spin–orbit coupling, a Hubbard U or long-range dispersion forces. Here r²SCAN relaxes each crystal first and searches its magnetic orders. r²SCAN0 then relaxes it again on a coarser k-mesh, and its energy is corrected to the usual mesh by the change that r²SCAN shows between the two. In HSE06, where we tested it, that leaves an error of about 2 meV per atom in an insulator, and up to 20 in a metal. Where both functionals give a crystal no moments and a gap of over 0.15 eV, and r²SCAN shows that the coarser mesh displaces its structure, that is corrected in the same way."}, "structure": {"cell": {"a": 5.419, "b": 7.925, "c": 7.089, "beta": 122.97}, "sites": [["Li", "2a", 0, 0.236, 0], ["H", "2a", 0.0029, 0.3914, 0.6063], ["H", "2a", 0.4965, 0.2268, 0.5611], ["H", "2a", 0.9007, 0.1504, 0.3306], ["Se", "2a", 0.3288, 0.1006, 0.7753], ["Se", "2a", 0.6125, 0.393, 0.2289], ["O", "2a", 0.0753, 0.026, 0.5236], ["O", "2a", 0.1703, 0.27, 0.8044], ["O", "2a", 0.4149, 0.2896, 0.3006], ["O", "2a", 0.5737, 0.2032, 0.7201], ["O", "2a", 0.8062, 0.2316, 0.1985], ["O", "2a", 0.8963, 0.4775, 0.4805]], "relaxed_in": "r²SCAN0", "starting_structure": "a measured one, of the deuterated compound, from the Crystallography Open Database", "before_relaxation": {"space_group": "Pc", "cell": {"a": 5.447, "b": 7.903, "c": 7.148, "beta": 122.41}, "sites": [["Li", "2a", 0, 0.2433, 0], ["H", "2a", 0.0133, 0.3876, 0.6077], ["H", "2a", 0.4988, 0.2275, 0.5542], ["H", "2a", 0.9005, 0.1484, 0.3247], ["Se", "2a", 0.3295, 0.1008, 0.7674], ["Se", "2a", 0.6189, 0.3946, 0.2291], ["O", "2a", 0.0779, 0.0248, 0.519], ["O", "2a", 0.1717, 0.2737, 0.7975], ["O", "2a", 0.4168, 0.2912, 0.299], ["O", "2a", 0.5755, 0.2012, 0.7121], ["O", "2a", 0.8042, 0.2299, 0.1921], ["O", "2a", 0.9005, 0.4781, 0.4757]]}}, "values": {"volume_Å3_per_atom": 10.64, "density_g_per_cm3": 3.43, "formation_energy_eV_per_atom": -1.088, "band_gap_eV": 7.04, "least_direct_gap_eV": 7.14, "magnetic_order": "none"}, "measured": ["Measured at an unlisted temperature: a = 5.447 Å, b = 7.903 Å, c = 7.148 Å and β = 122.41° (Liminga and Tellgren, Acta Crystallographica B 38, 1551, 1982; COD 2107041). That crystal had deuterium in place of hydrogen. The relaxed volume is 1.7% smaller. In the measured cell, the relaxed fractional coordinates put every atom within 0.07 Å of its measured place."], "notes_on_the_results": {"notes": ["Relaxed Li(H₂SeO₃)(HSeO₃): space group Pc, 24 atoms in the primitive cell, 10.64 Å³ per atom, 3.43 g/cm³", "Neighbours: Li has 6 O at 2.06 to 2.33 Å [LiO₆ octahedron, uneven bonds, angles 82 to 94°]. H1, H2 and H3 have 1 O at 0.98 to 1.02 Å, and face 1 O at 1.53 to 1.72 Å (O–H···O 170 to 177°). Se1 and Se2 have 3 O at 1.63 to 1.77 Å [SeO₃ trigonal pyramid]. O1 and O2 have 1 H at 1.53 Å on another atom, 1 Se at 1.66 to 1.67 Å and 1 Li at 2.06 to 2.10 Å. O3 has 1 Se at 1.63 Å and 1 Li at 2.14 Å. O4, O5 and O6 have 1 H at 0.98 to 1.02 Å, 1 Se at 1.74 to 1.77 Å and 1 Li at 2.09 to 2.33 Å.", "Formation energy: −1.088 eV per atom, from bcc Li (space group Im-3m), H₂ molecules, trigonal Se (space group P3_121) and O₂ molecules.", "Magnetism: no moments.", "r²SCAN had relaxed the crystal to 10.82 Å³ per atom.", "Band gap (r²SCAN0): 7.04 eV, indirect, from the zone-boundary point k = (0.5, 0, 0) to the zone-boundary point k = (0.5, 0.5, 0). The least direct gap is 7.14 eV, at the zone-boundary point k = (0.5, 0, 0). On this structure r²SCAN's gap is 4.96 eV, and its least direct gap is 5.05 eV. Here k is in the reciprocal axes of the conventional cell."]}, "run_times": {"this_calculation": ["The learned potential PET-MAD, first guess at the structure, which DFT may not use (24 atoms): 11 s on 4 vCPUs (Intel Xeon).", "r²SCAN single point, 2 runs (24 atoms): 5 s (12 k-points) and 19 s (40 k-points, spin-polarised) on 4 vCPUs (AMD EPYC).", "r²SCAN single point, 2 runs (24 atoms, 144 k-points): 17 to 19 s each on 16 vCPUs (Intel Xeon).", "r²SCAN relaxation (24 atoms, 40 k-points, 6 steps): 8 s on 16 vCPUs (AMD EPYC).", "r²SCAN0 relaxation (24 atoms, 12 k-points, 8 steps): 53 s on 16 vCPUs (AMD EPYC).", "r²SCAN single point with band energies, 3 runs (24 atoms, 40 k-points): from 8 s (bands at 49 k-points) to 22 s (bands at 109 k-points) on 16 vCPUs (AMD EPYC), summing to 46 s.", "r²SCAN0 single point with band energies (24 atoms, 24 k-points, bands at 3 k-points): 27 s on 16 vCPUs (AMD EPYC).", "Together these used 48 vCPU-minutes."]}}